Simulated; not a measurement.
{"formula": "KMoO(PO4)Cl", "space_group": "P4/nmm", "property": "Bader charges", "method": {"name": "r²SCAN+U (U = 2.7 eV on Mo), with Bader's analysis of the density", "program": "our DFT code", "known_error": "In our tests on over 100 crystals, our DFT code's and VASP's mean charges of an element differed by 0.01 e in the median, and by about 0.3 e at most, in perchlorates, where our DFT code's match a calculation with all the electrons."}, "notes": ["Sites are numbered by element in the order of the structure's list, and are given only where an element's atoms differ by 0.05 e or more.", "A Bader charge is not an oxidation state: in a salt it's usually smaller, and in an alloy it also counts how the atoms share the space.", "Our own script averages the atoms' charges, and gives any maximum of the density on a bond between two like atoms of a non-metal or metalloid to those atoms.", "The remaining notes are on the crystal's structure and ground state.", "The gap in r²SCAN+U may be too narrow, but a U on Mo or W can also open a gap in a crystal that is really a metal.", "r²SCAN+U can choose the wrong magnetic order, or give one to a crystal that really has none.", "A U can give moments to a compound with one d electron that really has none, as it does the metal SrVO₃, and VO₂, whose ions really pair."], "values": {"mean_charges_e": {"K": 0.9, "Mo": 2.65, "P": 3.89, "O": -1.34, "Cl": -0.75}, "charges_of_unlike_sites_e": {"O1": -0.76, "O2": -1.48}, "mean_basin_volumes_Å3": {"K": 22.4, "Mo": 10.0, "P": 2.7, "O": 16.3, "Cl": 34.6}}, "structure": {"origin_choice": 2, "cell": {"a": 6.464, "c": 7.342}, "sites": [["K", "2a", 0.75, 0.25, 0], ["Mo", "2c", 0.25, 0.25, 0.4073], ["P", "2b", 0.75, 0.25, 0.5], ["O", "2c", 0.25, 0.25, 0.6332], ["O", "8i", 0.25, 0.5625, 0.3716], ["Cl", "2c", 0.25, 0.25, 0.0518]], "relaxed_in": "r²SCAN+U (U = 2.7 eV on Mo)", "starting_structure": "a calculated one from the Materials Project"}, "ground_state": {"method": "r²SCAN+U", "program": "our DFT code", "energy_above_hull_meV_per_atom": 0, "magnetic_order": "antiferromagnetic"}, "run_times": {"this_property": ["Our DFT code, r²SCAN+U single point with Bader charges (36 atoms, 4×4×4 k-mesh, spin-polarised): 60 s on 16 vCPUs (AMD EPYC)."]}}